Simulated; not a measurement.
{"formula": "In3PO4", "space_group": "P6_3", "property": "point defect", "of": {"defect": "N on O's site", "site": ["O", "2b", "1/3", "2/3", 0.1896]}, "method": {"name": "r²SCAN supercell at one k-point, searched from several starting structures in PBEsol, relaxed in VASP, given its energies by single points in our DFT code, corrected for its size, and set against HSE06's band edges", "program": "VASP 6.6.1 for the supercells' structures, with our DFT code for their energies, our DFT code for the band edges and the permittivity, and pydefect 0.10.1 for the correction", "known_error": "Twenty-four acceptors' levels were 0.26 eV from measured ones on average, and mostly too deep; formation energies were 0.5 eV off for Schottky and Frenkel pairs, nearly all in halides, and a like calculation of neutral oxygen vacancies was 0.8 eV off. All those tests but the oxygen vacancies' had VASP's energies for the supercells, and not our DFT code's. The cells weren't relaxed again in our DFT code, which would usually change the energies only slightly."}, "notes": ["The remaining notes are on the crystal's structure and ground state.", "The gap of an oxide of Zn, Cd, In or tetravalent Sn in r²SCAN is often half the real one."], "caution": "Some of these results are doubtful; see the notes after them.", "values": {"host_band_gap_eV": 1.18, "stable_charges": null, "transition_levels": [{"charges": "0/-1", "above_valence_band_eV": null, "below_conduction_band_eV": null}], "formation_energy_with_fermi_level_at_valence_band_top_eV": {"0": 1.3, "-1": 1.34}, "formation_energy_with_fermi_level_in_mid_gap_eV": 0.75, "growth_for_these_energies": {"favours_the_defect": "most", "chemical_potentials_from_elements_at_0_K_eV": {"N": -1.03, "O": -3.21}, "in_equilibrium_with": ["the phases into which the crystal would decompose, in its place", "elemental In", "N₂ gas at 1000 K and 1 bar", "solid In₃(PO₄)₂ from the Materials Project", "solid InP from the Materials Project"]}, "unpaired_electrons": {"0": 1, "-1": 0}}, "structure": {"cell": {"a": 8.324, "c": 4.835}, "sites": [["In", "6c", 0.0871, 0.351, 0], ["P", "2b", "1/3", "2/3", 0.5107], ["O", "2b", "1/3", "2/3", 0.1896], ["O", "6c", 0.1319, 0.5513, 0.6177]], "relaxed_in": "r²SCAN", "starting_structure": "a calculated one, made by putting other elements into a structure from the Materials Project or the Crystallography Open Database and relaxing it with the learned potential PET-OMat"}, "ground_state": {"method": "r²SCAN", "program": "our DFT code", "energy_above_hull_meV_per_atom": 51, "magnetic_order": "none"}, "notes_on_the_results": {"notes": ["Charges from +1 to −1 were calculated, in a supercell of 48 atoms whose images lie 9.6 Å apart. There, at one mean-value k-point, away from Γ, VASP relaxed ten defect structures with PBEsol, and then, with r²SCAN, the best at each charge that the defect held. A relaxation stops, often at its first step in the second functional, once it is predicted to gain under 4 meV more in the first or 8 meV in the second, and that gain is counted. One that runs out of steps may have up to 50 meV left. The size correction (after Kumagai and Oba) uses a static permittivity of 19.4 to 19.8 by axis. Of two sites it is on the one that is lowest at a charge of −1, by 0.15 eV in PBEsol. Its other charges were started only there, and on another site its levels may differ.", "Aligned by the mean electrostatic potential, HSE06's valence-band top lies 0.13 eV below r²SCAN's, and its conduction-band bottom 0.12 eV above r²SCAN's, whose gap is 0.93 eV with the supercell's settings. Unless it is said below, a deep level stays put while those edges move, so its depth changes by that edge's shift.", "The formation energies and levels are from single points in our DFT code with r²SCAN, at the same k-point, on the structures that VASP relaxed: the perfect cell's and the defect's at charges of +1, 0 and −1. The elements' energies are our DFT code's too, as the chemical potentials are. The structures, the spins and the orbitals that decide which states count are VASP's. So are r²SCAN's own gap and band edges above.", "At a charge of 0 the hole has a wide orbital made of the band's own states, so that hole's energy is counted from the valence-band top, and moves with it from r²SCAN to HSE06.", "At a charge of −1, it has 1 P at 1.60 Å, where O had 1 P at 1.55 Å. At a charge of 0, with one unpaired electron and 46% of the atoms' spin on six In and one N, it has 1 P at 1.61 Å, where O had 1 P at 1.55 Å.", "These energies put the crystal 51 meV per atom above its competing phases of other formulas, so it is taken as level with them, which narrows the chemical potentials' range or fixes them.", "N₂ and O₂ are taken as no richer than at 1000 K and 1 bar, and all else is at 0 K. No growth is in equilibrium with so unstable a crystal. Its own atoms' chemical potentials are on average 0.05 eV higher than those that are used, and one element's may be many times that, which would shift the formation energies, but not the levels.", "The level (0/−1) is probably shallow, since nearly all of its depth is the correction for the cell's size. Only the nearest neighbours are listed, so longer bonds may be left out.", "With two or more holes, this defect may have a lower structure than the search found, since the atoms around it can then bond or move in more ways than were tried. So the values that this is likeliest to change aren't given, and the others are for the structures that were found."]}, "run_times": {"this_property": ["Our DFT code, r²SCAN single point (16 atoms, 45 k-points): 10 s on 4 vCPUs (Intel Xeon).", "Our DFT code, HSE06 single point with band energies (16 atoms, 96 k-points, bands at 4 k-points): 3.0 min on 16 vCPUs (AMD EPYC).", "Our DFT code, r²SCAN single point with band energies (16 atoms, 96 k-points, bands at 4 k-points): 21 s on 4 vCPUs (AMD EPYC).", "Our DFT code, r²SCAN DFPT Γ-point phonons, permittivity and Born charges with their ground state (16 atoms, 96 k-points, further k-points of its own for the field's response): 85 s on 16 vCPUs (AMD EPYC).", "pydefect, finite-size charge corrections, 11 runs: 2 to 3 s each on 4 vCPUs (Intel Xeon), summing to 23 s.", "Our DFT code, r²SCAN single point, 4 runs (48 atoms, 1 k-point): from 25 s to 28 s (spin-polarised) on 4 vCPUs (Intel Xeon), summing to 1.8 min.", "Its runs, timed or not, include those on the perfect crystal, and any on an element, but not those behind its hull of competing phases."]}}